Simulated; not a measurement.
{"formula": "La2Pd4AuZn3", "space_group": "P-4m2", "property": "Mössbauer parameters", "of": {"nucleus": "197Au"}, "method": {"name": "r²SCAN", "program": "dft", "known_error": "Those of linear gold(I) were 11 to 38% too small, and those of square-planar gold(III) up to 1.9 mm/s off, most of all where the measured one is near zero."}, "notes": ["Spin–orbit coupling is left out, which can move the gradients at and beside Au. In our tests it moved some heavy elements' by next to nothing, and Bi's in Bi₂Se₃ by over half.", "The line was fitted to shifts from −1.47 to +2.45 mm/s, so one outside that range may be further off."], "values": {"sites": {"Au": {"isomer_shift_mm_per_s": null, "quadrupole_splitting_mm_per_s": 0.0, "Vzz_1e21_V_per_m2": 0.016, "asymmetry": 0, "Vzz_axis": "along c"}}}, "structure": {"cell": {"a": 4.197, "c": 11.13}, "sites": [["La", "2g", 0, 0.5, 0.2508], ["Pd", "1a", 0, 0, 0], ["Pd", "1b", 0.5, 0.5, 0], ["Pd", "2g", 0, 0.5, 0.6535], ["Au", "1c", 0.5, 0.5, 0.5], ["Zn", "1d", 0, 0, 0.5], ["Zn", "2g", 0, 0.5, 0.8762]], "relaxed_in": "r²SCAN", "starting_structure": "a calculated one from the Alexandria database"}, "ground_state": {"method": "r²SCAN", "program": "dft", "energy_above_hull_meV_per_atom": 80, "magnetic_order": "none"}, "notes_on_the_results": {"notes": ["The parameters are for atoms at rest. Velocities are for the γ ray of 77.3 keV. The splitting has the sign of eQVzz, for the ground level's tabulated quadrupole moment Q of +547 mb (Stone, IAEA, INDC(NDS)-0833, 2021).", "At Au the isomer shift comes out as +3.68 mm/s.", "By Löwdin's projections in the DFT code, Au's d orbitals hold 9.73 electrons, and dxy + dx²−y² − (dxz + dyz)/2 − dz² is +0.02, with z along the axis of Vzz. These counts move charge from anions to cations, so they compare only between sites with like neighbours, and to about 0.03 electron. A positive imbalance makes Vzz more positive, but uneven p orbitals, which aren't counted, often outweigh it.", "The isomer shift is against a source in Pt, from the density at the nucleus by a straight line that is fitted to the measured shifts of 12 sites. It misses those by nearly a fifth of their range, so the shift isn't given as a value."]}, "run_times": {"this_property": ["r²SCAN single point with electric field gradients (10 atoms, 1,960 k-points): 3.1 min on 4 vCPUs (Intel Xeon).", "r²SCAN single point with electric field gradients on a coarser k-mesh as a check (10 atoms, 968 k-points): 41 s on 4 vCPUs (Intel Xeon).", "r²SCAN single point (10 atoms, 432 k-points): 2.4 min on 4 vCPUs (Intel Xeon).", "Together these used 25 vCPU-minutes."]}}